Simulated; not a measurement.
{"formula": "Cu2ZnSiS4", "space_group": "I-42m", "property": "point defect", "of": {"defect": "interstitial H"}, "method": {"name": "HSE06 supercell at one k-point, with the atoms held where r²SCAN left them after a search in PBEsol, and corrected for its size", "program": "VASP 6.6.1, with our DFT code for the band gap and the permittivities, and pydefect 0.10.1 for the correction", "known_error": "Hydrogen's levels were 0.09 eV from measured ones on average in eight semiconductors."}, "notes": ["Charges from +1 to −1 were calculated, in a supercell of 48 atoms whose images lie 9.8 Å apart. There, at one mean-value k-point, away from Γ, VASP relaxed eleven defect structures with PBEsol, and then, with r²SCAN, the best at each charge that the defect held. A relaxation stops, often at its first step in the second functional, once it is predicted to gain under 4 meV more in the first or 8 meV in the second, and that gain is counted. One that runs out of steps may have up to 50 meV left. The size correction (after Kumagai and Oba) uses a static permittivity of 8.4 to 9.4 by axis.", "Only its likeliest places were calculated, so a lower one may have been missed. Only the nearest neighbours are listed, so longer bonds may be left out.", "The remaining notes are on the crystal's structure and ground state.", "r²SCAN puts Cu's and Ag's filled d levels too high, so such a compound's gap is typically 0.6 to 1.1 eV too narrow, and can close."], "caution": "Some of these results are doubtful; see the notes after them.", "values": {"host_band_gap_eV": 2.54, "stable_charges": [1, -1], "transition_levels": [{"charges": "+1/-1", "above_valence_band_eV": 1.19, "below_conduction_band_eV": 1.35}]}, "structure": {"cell": {"a": 5.225, "c": 10.486}, "sites": [["Cu", "4d", 0, 0.5, 0.25], ["Zn", "2a", 0, 0, 0], ["Si", "2b", 0, 0, 0.5], ["S", "8i", 0.2333, 0.2333, 0.3772]], "relaxed_in": "r²SCAN", "starting_structure": "a calculated one from the Alexandria database"}, "ground_state": {"method": "r²SCAN", "program": "our DFT code", "energy_above_hull_meV_per_atom": 0, "magnetic_order": "none"}, "notes_on_the_results": {"notes": ["VASP then ran HSE06 on four of the defect's structures and on the perfect cell, with the atoms held. Those are the states that were stable in r²SCAN or might become so, and the hybrid hasn't tested any other charge. The valence-band top is the perfect cell's highest level, moved by r²SCAN's step from its k-point to the true top, and the gap of 2.5 eV is HSE06's by our DFT code.", "As the Fermi level rises through the gap, the defect's charge goes from +1 to −1. (+1/−1) lies 1.19 eV above the valence-band top and 1.35 eV below the conduction-band bottom. It takes more than one electron at once (negative U), and there the charge 0 lies 0.34 eV higher.", "Counting from the valence-band top, the study from r²SCAN's energies, in the same gap, has (+1/−1) at 1.18 eV.", "At a charge of +1, it has 1 S at 1.36 Å, and one Cu atom has moved 0.7 Å away from it. At a charge of −1, it has 1 Si at 1.49 Å.", "HSE06 often makes so wide a gap too narrow, by a few tenths of an eV or, in the widest, by over 2 eV, so levels may lie further from one edge or both than is given, and one just inside the true gap may be missed.", "Another form of this crystal is 4 meV per atom lower, so this one may be unstable to a distortion that this supercell can't hold."]}, "run_times": {"this_property": ["Our DFT code, r²SCAN single point (8 atoms, 75 k-points): 6 s on 4 vCPUs (AMD EPYC).", "Our DFT code, HSE06 single point with band energies (8 atoms, 75 k-points, bands at 3 k-points): 46 s on 16 vCPUs (AMD EPYC).", "Our DFT code, r²SCAN single point with band energies (8 atoms, 147 k-points, bands at 4 k-points): 6 s on 4 vCPUs (AMD EPYC).", "Our DFT code, r²SCAN DFPT Γ-point phonons, permittivity and Born charges with their ground state (8 atoms, 5×5×5 k-mesh, further k-points of its own for the field's response): 24 s on 16 vCPUs (AMD EPYC).", "pydefect, finite-size charge corrections, 22 runs: 2 to 3 s each on 4 vCPUs, summing to 46 s.", "Its runs, timed or not, include those on the perfect crystal, and the semilocal search for the defect's structures."]}}